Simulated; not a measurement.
{"formula": "Sr3In2As4", "space_group": "Pnnm", "property": "electric field gradients and quadrupole couplings", "method": {"name": "r²SCAN+rVV10", "program": "dft", "known_error": "In our tests on 74 crystals, 83 quadrupole couplings of various elements lay typically 10% from the measured ones, and within 25% four times in five, though small ones can be far off."}, "notes": ["The gradients are for atoms at rest. Vzz is the tensor's principal value of largest size. A coupling is the size of eQVzz/h, for the isotope's tabulated quadrupole moment Q (Stone, IAEA, INDC(NDS)-0833, 2021). A site's number counts its element's sites in the structure's order.", "Spin–orbit coupling is left out, which can move the gradients at and beside In. In our tests it moved some heavy elements' by next to nothing, and Bi's in Bi₂Se₃ by over half."], "caution": "Some of these results are doubtful; see the notes after them.", "structure": {"cell": {"a": 6.951, "b": 16.661, "c": 4.433}, "sites": [["Sr", "2a", 0, 0, 0], ["Sr", "4g", 0.2914, 0.1982, 0], ["In", "4g", 0.1363, 0.4144, 0], ["As", "4g", 0.2384, 0.8327, 0], ["As", "4g", 0.2431, 0.569, 0]], "relaxed_in": "r²SCAN+rVV10", "starting_structure": "a calculated one from the Alexandria database"}, "values": {"sites": {"Sr1": {"Vzz_1e21_V_per_m2": -3.06, "asymmetry": 0.96, "isotope": "87Sr", "quadrupole_coupling_size_MHz": 22.6, "highest_NQR_line_MHz": 3.47}, "Sr2": {"Vzz_1e21_V_per_m2": 3.66, "asymmetry": 0.1, "isotope": "87Sr", "quadrupole_coupling_size_MHz": 27.0, "highest_NQR_line_MHz": 4.5}, "In": {"Vzz_1e21_V_per_m2": -3.93, "asymmetry": 0.62, "isotope": "115In", "quadrupole_coupling_size_MHz": 73.4, "highest_NQR_line_MHz": 11.8}, "As1": {"Vzz_1e21_V_per_m2": -14.0, "asymmetry": 0.78, "Vzz_axis": "at 86° to its shortest bond (to In)", "isotope": "75As", "quadrupole_coupling_size_MHz": 106, "highest_NQR_line_MHz": 57.8}, "As2": {"Vzz_1e21_V_per_m2": -18.7, "asymmetry": 0.21, "Vzz_axis": "along c", "isotope": "75As", "quadrupole_coupling_size_MHz": 141, "highest_NQR_line_MHz": 70.9}}}, "ground_state": {"method": "r²SCAN+rVV10", "program": "dft", "energy_above_hull_meV_per_atom": 0, "magnetic_order": "none"}, "notes_on_the_results": {"notes": ["By Löwdin's projections, As1's p orbital along the axis of Vzz holds 1.46 electrons, and the two across it 1.23 each on average; As2's p orbital along the axis of Vzz holds 1.49 electrons, and the two across it 1.21 each on average. These counts move charge from anions to cations, so they compare only between sites with like neighbours, and to about 0.03 electron. In our tests such counts followed large changes of a gradient, but not always those of about 10%.", "Where the asymmetry is near 1, Vzz's sign and axis say little.", "The remaining notes are on the crystal's structure and ground state.", "Learned potentials relaxed some other structures of this formula and put them higher, and DFT didn't calculate them, so one may still be lower.", "At its size, the gap in r²SCAN+rVV10 is typically 20 to 40% too narrow, by our tests, and can be under half the real one."]}, "run_times": {"this_property": ["r²SCAN+rVV10 single point with electric field gradients (18 atoms, 84 k-points): 15 s on 16 vCPUs (AMD EPYC).", "r²SCAN+rVV10 single point (18 atoms, 84 k-points): 25 s on 16 vCPUs (AMD EPYC).", "Together these used 11 vCPU-minutes."]}}